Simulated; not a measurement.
{"formula": "GaAlSb2", "space_group": "I-42d", "property": "a calculation that gave no result", "of": {"calculation": "a search for hops corrected by DFT", "settings": {"ion": "Sb", "by": "interstitial", "charge": 0, "directions": 3}}, "method": {"name": "a search for hops corrected by DFT, for the crystal as relaxed in r²SCAN+rVV10", "program": "UPET 0.3.1, and the DFT code"}, "notes": ["The remaining notes are on the crystal's structure and ground state.", "Without spin–orbit coupling, a narrow gap in r²SCAN+rVV10 of a compound of Sb, Te, Hg or Tl can be too wide as well as too narrow.", "With spin–orbit coupling a gap in r²SCAN+rVV10 is usually too narrow, so it needn't be nearer the real one than the gap without."], "structure": {"cell": {"a": 6.141, "c": 12.228}, "sites": [["Ga", "4a", 0, 0, 0], ["Al", "4b", 0, 0, 0.5], ["Sb", "8d", 0.2476, 0.25, 0.125]], "relaxed_in": "r²SCAN+rVV10", "starting_structure": "a calculated one from the Alexandria database"}, "ground_state": {"method": "r²SCAN+rVV10", "program": "dft", "energy_above_hull_meV_per_atom": 3, "magnetic_order": "none"}, "notes_on_the_results": {"notes": ["No barrier is given for interstitial Sb in a neutral cell in all three directions, since DFT didn't settle the saddle in 10 steps from the learned potential's structure. The search ran in the learned potential PET-MAD, in a supercell of 64 atoms that repeats every 12.3 Å, with the crystal's lattice held. The supercell is neutral, but its interstitial may pass charge to the crystal's bands, and a real one may be charged. As the potential relaxes it in this supercell, without DFT, the interstitial can rest in several forms. Form A is a pair of Sb atoms 2.75 Å apart that share one Sb site. Form B, which is 0.15 eV higher, is a pair of Sb atoms 2.74 Å apart that share one Sb site. Form C, which is 0.19 eV higher, is a pair of Sb atoms 2.75 Å apart that share one Sb site. Form D, which is 0.32 eV higher, is at (0.25, 0.26, 0.38), with 2 Al at 2.81 Å and 2 Ga at 2.86 Å. In r²SCAN+rVV10, form A is the lowest, and form D is 1.02 eV higher. Energies are counted from the interstitial's lowest form, and the potential's values, in the same supercell, are in brackets. Those values, all of the potential's other figures below and the lengths of the hops come from structures that the potential relaxed and DFT didn't. The interstitial's hops calculated in r²SCAN+rVV10 are one from form A to form D, in which 2 atoms move together, by 2.36 and 1.49 Å, with its saddle at 0.16 eV (0.48); another from form A to form D, in which 2 atoms move together, by 2.36 and 1.49 Å, at 1.20 eV (0.44). DFT's steps broke off before they had settled the saddle at 1.20 eV, so that energy is only the last step's, and is no result. The potential's own energies, on structures that it relaxed and DFT didn't, give 0.48 eV in this supercell. DFT has no energy for the saddle that limits the path, so none of its figures counts as a value. For such a defect a potential can be much farther from DFT than for a simple ion in a salt. In the supercell the potential has 0.44 eV for the saddle that limits its own easiest path, and on the same structures, with no atom moved, a second potential, PET-OMat, has 0.44 eV."]}, "run_times": {"this_calculation": ["The learned potential PET-MAD, relaxations and nudged elastic bands for an interstitial's hops, then single points of the smaller cell in PET-OMat (65 atoms, at least 31 paths, minima and saddles relaxed again with 321 atoms): 37 min on 16 vCPUs (AMD EPYC).", "The learned potential PET-MAD, finite-difference Hessian to precondition DFT's steps, 4 runs (65 atoms): 41 to 48 s each on 4 vCPUs, summing to 2.9 min.", "r²SCAN+rVV10 single point, 19 runs (65 atoms, 1 k-point, spin-polarised): 21 to 34 s each on 16 vCPUs (AMD EPYC), summing to 8.5 min.", "Together these used 12 vCPU-hours."]}}